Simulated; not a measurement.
{"subject": "A step of wet etching: the Ge–O bond of Ge(OH)₃–OGeH₃, attacked in water by H₂O₂, keeping its O–O bond, with 3 further water molecules", "context": "The cluster is a free molecule that stands for one site of GeO₂, with no lattice to hold it. The etchant is met in peroxide baths. Clusters and etchants are crossed systematically, so this needn't be a workable etch, and one step's rate isn't a film's etch rate.", "cluster_smiles": "[OH][Ge:1]([OH])([OH])[O:2][GeH3]", "etchant_smiles": "[OH:3]O", "numbered_atoms": "1 is the centre, 2 leaves it, and 3 or an atom like it attacks. Protons on N, O, S and halogens are free to move, so the names are of the starting forms.", "total_charge": 0, "method": {"search": "A learned potential (OrbMol-v2), with a correction for the solvent that we fitted to DFT, searched at random for the complexes, intermediates and saddles, with protons passing directly or by way of the other molecules. It kept only paths on which the named etchant breaks the named bond, though a water may bind the centre too, and which leave the cluster's other bonds whole. So an attack by another of the molecules, on another bond or on a capping group may be faster. Most of that search ran on a quicker network that we taught to copy the potential, which then refined the lowest. All structures are closed shells, so no path by way of radicals, or of the solid's own electrons and holes, was searched.", "structures_and_vibrations": "B3LYP-D4 in PySCF, in a C-PCM continuum of water with SMD's radii (but at least 2 Å for metals), then converged the lowest candidates, followed each saddle downhill to both its ends by relaxations in short steps, and gave the vibrations, by differences of its forces. Its basis is def2-SVP on H to F, and def2-TZVP on heavier atoms without the main groups' f functions, with diffuse functions on N, chalcogens and halogens. Every structure, vibration and energy here is from DFT or beyond. ", "energies": "Final energies are single points by PySCF, in the def2-TZVPD basis with density fitting, in SMD's continuum of water at 25 °C, with SMD18's radii for Br and I and at least 2 Å for each metal. Elements past Kr have def2's scalar-relativistic core potentials, and there is no other relativity, no spin–orbit coupling and no counterpoise correction. The second continuum is C-PCM, with 1.2 times the van der Waals radii (1.32 Å for H, and at least 2.4 Å for metals) and no surface tensions. The values in a vacuum are on the same structures. There most ions with two or more negative charges don't bind their last electrons, which only the basis holds in. CCSD(T) is a composite estimate of its basis limit in a vacuum, with ωB97M-V's solvation energy added: Hartree–Fock in quadruple zeta, MP2's correlation extrapolated from triple and quadruple zeta (both by PySCF), and Psi4's DLPNO-CCSD(T) less its local MP2 in triple zeta, with its normal cut-offs, but for a tight one on pairs and looser ones on triples. The bases are jun-cc-pV(n+d)Z for H, B to F and Al to Cl, cc-pwCVnZ for the d block, and aug-cc-pwCVnZ less its highest diffuse shell for the heavier p block, with core potentials from Cu on. The d block's outer cores and the heavier p block's d shells are correlated, and other cores are frozen. On 14 small reactions of ours, the local approximation was 0.014 eV (0.6% of their mean size) from canonical CCSD(T) on average, and at most 0.04 eV (3%), and bound every complex a little too weakly.", "charges_and_bond_orders": "Charges, Wiberg's bond orders (both in intrinsic atomic orbitals) and frontier levels are ωB97M-V's in SMD. Atoms are numbered by their lines in that point's own structure, and angles are in degrees.", "free_energies": "A free energy adds to each method's energy the zero-point and thermal terms of a rigid rotor and harmonic oscillator, with Grimme's free-rotor entropy for soft modes, at 1 mol/L. Each state is the lowest arrangement that was found for it, with no symmetry number or entropy of conformers, so values are for one bond. Changes of conformer and of hydrogen bonds, the moves of protons away from an intermediate's centre or within the reactants' and products' complexes, and a metal's uptake of water are all taken to be fast.", "barriers_and_rates": "The barrier is the largest rise in free energy along the path, from the separate reactants, their complex, or any intermediate that is reached before that rise's top. B3LYP-D4, with estimated thermal terms, judges which minima off the path are so reached. But where such a minimum seemed deep enough to raise the barrier, and its way in lay within about 30 kJ/mol of that top, ωB97M-V at 25 °C settles it for all methods. Every method's barrier is along the path that is lowest by ωB97M-V, which needn't be its own lowest. Rates are Eyring's, with no tunnelling or recrossing. The continuum is that of pure water at 25 °C at every temperature, which is a rough stand-in for a hot or concentrated bath, and its own entropy is counted in the energy. Bringing molecules together costs a gas's entropy here, so a barrier from the separate reactants probably grows too fast with temperature, by roughly 15 kJ/mol in 100 K, and these rates give no reliable activation energy."}, "known_errors": "These calculations missed their check against measurements, in every method. On 31 measured rates of molecules in water, ωB97M-V's barriers are 13 kJ/mol (17%) off on average, which is over a hundredfold in rate. It orders 49 of 53 clearly different pairs of molecules' rates rightly, but its differences are about as far off as the measured ones are large. Against 19 etch rates of Si, Ge and their compounds, each taken as one site's barrier, it's 27 kJ/mol (30%) off, and orders only 16 of 21 clear pairs rightly, so it doesn't predict selectivities. Its 22 activation energies are 30 kJ/mol (51%) too low on average. No molecule tested an oxidation, fluoride's attack on Si, or any bond of Si or Ge but Si–O, and nothing tested HfO₂, ZrO₂, a low-k film or any III–V compound but AlN. In our own tests, three new searches in place of the one, with an earlier and less thorough way of following them up, moved 102 barriers by 4 kJ/mol (6%) on average, 13 of them by over 10, and by at most 26. Converging and vibrating the structures again in a triple-zeta basis on every atom moved 21 smaller cases' barriers by 1.2 kJ/mol (1.4%) on average, and by at most 4. The forces leave out the grid's response. Adding it, on a finer grid, moved 34 structures' free energies by 0.3 kJ/mol on average (0.4% of a typical barrier), and by at most 3.", "separate_reactants": {"about": "The zero of every level is the cluster alone at 1 mol/L, and the etchant together with its waters at 1 mol/L, each in the continuum.", "cluster": {"centre": "Ge2", "centre's_charge": 1.78, "centre's_neighbours": [{"atoms": "Ge2–O5", "group": "O(Ge), which leaves", "length_ang": 1.753, "bond_order": 0.81, "charge": -0.94, "hydrogen_bonds_accepted": 0}, {"atoms": "Ge2–O1", "group": "OH", "length_ang": 1.778, "bond_order": 0.77, "charge": -0.87, "hydrogen_bonds_accepted": 0, "angle_from_the_leaving_atom": 114}, {"atoms": "Ge2–O3", "group": "OH", "length_ang": 1.778, "bond_order": 0.76, "charge": -0.87, "hydrogen_bonds_accepted": 0, "angle_from_the_leaving_atom": 114}, {"atoms": "Ge2–O4", "group": "OH", "length_ang": 1.779, "bond_order": 0.77, "charge": -0.87, "hydrogen_bonds_accepted": 0, "angle_from_the_leaving_atom": 103}], "highest_filled_eV": -10.883, "lowest_empty_eV": 0.507}, "etchant_with_its_waters": {"molecules": "H₂O₂ + 3 H₂O", "highest_filled_eV": -10.452}}, "mechanism": "associative: the centre takes a new group, and the bond breaks afterwards", "lowest_path_found": [{"point": "the reactants' complex", "molecules": "Ge₂H₆O₄ + H₂O₂ + 3 H₂O", "free_energy_at_25_C_kJ_per_mol": {"ωB97M-V": 20.1, "PBE0-D3(BJ)": 14.1, "r²SCAN-D4": 12.4, "LC-ωPBE-D3(BJ)": 21.6, "ωB97M-V in C-PCM": 18.3}, "energy_without_thermal_terms_by_ωB97M-V_kJ_per_mol": -48.2, "centre": "Ge2", "centre's_charge": 1.77, "centre's_neighbours": [{"atoms": "Ge2–O5", "group": "O(Ge), which leaves", "length_ang": 1.776, "bond_order": 0.74, "charge": -0.92, "hydrogen_bonds_accepted": 1}, {"atoms": "Ge2–O1", "group": "OH", "length_ang": 1.768, "bond_order": 0.79, "charge": -0.89, "hydrogen_bonds_accepted": 0, "angle_from_the_leaving_atom": 112}, {"atoms": "Ge2–O3", "group": "OH", "length_ang": 1.775, "bond_order": 0.78, "charge": -0.87, "hydrogen_bonds_accepted": 0, "angle_from_the_leaving_atom": 112}, {"atoms": "Ge2–O4", "group": "OH", "length_ang": 1.771, "bond_order": 0.79, "charge": -0.89, "hydrogen_bonds_accepted": 0, "angle_from_the_leaving_atom": 107}]}, {"point": "saddle 1", "what": "Between the two ends of its descents, Ge2–O8 forms.", "unstable_mode_per_cm": "23, which isn't imaginary", "that_mode_mostly_changes": ["Ge2–O8"], "free_energy_at_25_C_kJ_per_mol": {"ωB97M-V": 47.0, "PBE0-D3(BJ)": 51.4, "r²SCAN-D4": 40.1, "LC-ωPBE-D3(BJ)": 53.9, "ωB97M-V in C-PCM": 42.3}, "energy_without_thermal_terms_by_ωB97M-V_kJ_per_mol": -17.8, "centre": "Ge2", "centre's_charge": 1.74, "centre's_neighbours": [{"atoms": "Ge2–O5", "group": "O(Ge), which leaves", "length_ang": 1.773, "bond_order": 0.74, "charge": -0.92, "hydrogen_bonds_accepted": 1}, {"atoms": "Ge2–O1", "group": "OH", "length_ang": 1.787, "bond_order": 0.76, "charge": -0.87, "hydrogen_bonds_accepted": 0, "angle_from_the_leaving_atom": 114}, {"atoms": "Ge2–O3", "group": "OH", "length_ang": 1.815, "bond_order": 0.7, "charge": -0.9, "hydrogen_bonds_accepted": 0, "angle_from_the_leaving_atom": 103}, {"atoms": "Ge2–O4", "group": "OH", "length_ang": 1.793, "bond_order": 0.73, "charge": -0.83, "hydrogen_bonds_accepted": 1, "angle_from_the_leaving_atom": 118}, {"atoms": "Ge2–O8", "group": "OH(O)", "length_ang": 2.341, "bond_order": 0.2, "charge": -0.39, "hydrogen_bonds_accepted": 0, "angle_from_the_leaving_atom": 79}]}, {"point": "intermediate 1", "what": "an adduct", "molecules": "Ge₂H₈O₆ + 3 H₂O", "free_energy_at_25_C_kJ_per_mol": {"ωB97M-V": 45.4, "PBE0-D3(BJ)": 48.9, "r²SCAN-D4": 37.7, "LC-ωPBE-D3(BJ)": 52.1, "ωB97M-V in C-PCM": 39.8}, "energy_without_thermal_terms_by_ωB97M-V_kJ_per_mol": -17.0, "centre": "Ge2", "centre's_charge": 1.74, "centre's_neighbours": [{"atoms": "Ge2–O5", "group": "O(Ge), which leaves", "length_ang": 1.775, "bond_order": 0.73, "charge": -0.92, "hydrogen_bonds_accepted": 1}, {"atoms": "Ge2–O1", "group": "OH", "length_ang": 1.783, "bond_order": 0.77, "charge": -0.86, "hydrogen_bonds_accepted": 0, "angle_from_the_leaving_atom": 116}, {"atoms": "Ge2–O3", "group": "OH", "length_ang": 1.818, "bond_order": 0.7, "charge": -0.9, "hydrogen_bonds_accepted": 0, "angle_from_the_leaving_atom": 103}, {"atoms": "Ge2–O4", "group": "OH", "length_ang": 1.8, "bond_order": 0.71, "charge": -0.83, "hydrogen_bonds_accepted": 1, "angle_from_the_leaving_atom": 114}, {"atoms": "Ge2–O8", "group": "OH(O)", "length_ang": 2.301, "bond_order": 0.22, "charge": -0.39, "hydrogen_bonds_accepted": 0, "angle_from_the_leaving_atom": 80}]}, {"point": "saddle 2", "what": "Between the two ends of its descents, H19 moves from O8 to O11.", "unstable_mode_per_cm": "457i", "that_mode_mostly_changes": ["O8–H19", "O11–H19"], "free_energy_at_25_C_kJ_per_mol": {"ωB97M-V": 55.4, "PBE0-D3(BJ)": 53.5, "r²SCAN-D4": 37.0, "LC-ωPBE-D3(BJ)": 58.9, "ωB97M-V in C-PCM": 52.4}, "energy_without_thermal_terms_by_ωB97M-V_kJ_per_mol": -7.5, "centre": "Ge2", "centre's_charge": 1.72, "centre's_neighbours": [{"atoms": "Ge2–O5", "group": "O(Ge), which leaves", "length_ang": 1.796, "bond_order": 0.71, "charge": -0.92, "hydrogen_bonds_accepted": 1}, {"atoms": "Ge2–O1", "group": "OH", "length_ang": 1.854, "bond_order": 0.64, "charge": -0.91, "hydrogen_bonds_accepted": 0, "angle_from_the_leaving_atom": 98}, {"atoms": "Ge2–O3", "group": "OH", "length_ang": 1.816, "bond_order": 0.69, "charge": -0.84, "hydrogen_bonds_accepted": 1, "angle_from_the_leaving_atom": 117}, {"atoms": "Ge2–O4", "group": "OH", "length_ang": 1.802, "bond_order": 0.73, "charge": -0.88, "hydrogen_bonds_accepted": 0, "angle_from_the_leaving_atom": 119}, {"atoms": "Ge2–O8", "group": "O(O)", "length_ang": 2.046, "bond_order": 0.38, "charge": -0.42, "hydrogen_bonds_accepted": 1, "angle_from_the_leaving_atom": 88}], "other_changing_bonds": [{"atoms": "O8–H19", "length_ang": 1.214, "bond_order": 0.41}, {"atoms": "O11–H19", "length_ang": 1.202, "bond_order": 0.43}]}, {"point": "intermediate 2", "what": "an adduct", "molecules": "Ge₂H₇O₆⁻ + H₃O⁺ + 2 H₂O", "free_energy_at_25_C_kJ_per_mol": {"ωB97M-V": 55.2, "PBE0-D3(BJ)": 50.4, "r²SCAN-D4": 34.7, "LC-ωPBE-D3(BJ)": 58.1, "ωB97M-V in C-PCM": 49.5}, "energy_without_thermal_terms_by_ωB97M-V_kJ_per_mol": -12.3, "centre": "Ge2", "centre's_charge": 1.71, "centre's_neighbours": [{"atoms": "Ge2–O5", "group": "O(Ge), which leaves", "length_ang": 1.874, "bond_order": 0.57, "charge": -0.89, "hydrogen_bonds_accepted": 1}, {"atoms": "Ge2–O1", "group": "OH", "length_ang": 1.82, "bond_order": 0.69, "charge": -0.85, "hydrogen_bonds_accepted": 1, "angle_from_the_leaving_atom": 91}, {"atoms": "Ge2–O3", "group": "OH", "length_ang": 1.81, "bond_order": 0.71, "charge": -0.87, "hydrogen_bonds_accepted": 0, "angle_from_the_leaving_atom": 90}, {"atoms": "Ge2–O4", "group": "OH", "length_ang": 1.823, "bond_order": 0.68, "charge": -0.84, "hydrogen_bonds_accepted": 1, "angle_from_the_leaving_atom": 91}, {"atoms": "Ge2–O7", "group": "O(O)", "length_ang": 1.954, "bond_order": 0.52, "charge": -0.56, "hydrogen_bonds_accepted": 0, "angle_from_the_leaving_atom": 176}], "imaginary_modes_counted_as_real_per_cm": ["4i"]}, {"point": "saddle 3", "what": "Between the two ends of its descents, H25 moves from O11 to O5.", "unstable_mode_per_cm": "182i", "that_mode_mostly_changes": ["O5–H25", "O11–H25"], "free_energy_at_25_C_kJ_per_mol": {"ωB97M-V": 53.3, "PBE0-D3(BJ)": 48.6, "r²SCAN-D4": 32.9, "LC-ωPBE-D3(BJ)": 56.1, "ωB97M-V in C-PCM": 47.1}, "energy_without_thermal_terms_by_ωB97M-V_kJ_per_mol": -12.5, "note": "By ωB97M-V, with the thermal terms, it lies under a neighbouring minimum, and so is no barrier from that side.", "centre": "Ge2", "centre's_charge": 1.71, "centre's_neighbours": [{"atoms": "Ge2–O5", "group": "O(Ge), which leaves", "length_ang": 1.881, "bond_order": 0.55, "charge": -0.87, "hydrogen_bonds_accepted": 1}, {"atoms": "Ge2–O1", "group": "OH", "length_ang": 1.819, "bond_order": 0.69, "charge": -0.85, "hydrogen_bonds_accepted": 1, "angle_from_the_leaving_atom": 91}, {"atoms": "Ge2–O3", "group": "OH", "length_ang": 1.809, "bond_order": 0.71, "charge": -0.87, "hydrogen_bonds_accepted": 0, "angle_from_the_leaving_atom": 89}, {"atoms": "Ge2–O4", "group": "OH", "length_ang": 1.821, "bond_order": 0.68, "charge": -0.84, "hydrogen_bonds_accepted": 1, "angle_from_the_leaving_atom": 90}, {"atoms": "Ge2–O7", "group": "O(O)", "length_ang": 1.951, "bond_order": 0.52, "charge": -0.56, "hydrogen_bonds_accepted": 0, "angle_from_the_leaving_atom": 176}], "other_changing_bonds": [{"atoms": "O5–H25", "length_ang": 1.307, "bond_order": 0.33}, {"atoms": "O11–H25", "length_ang": 1.127, "bond_order": 0.51}]}, {"point": "intermediate 3", "what": "an adduct", "molecules": "Ge₂H₈O₆ + 3 H₂O", "free_energy_at_25_C_kJ_per_mol": {"ωB97M-V": 37.4, "PBE0-D3(BJ)": 42.8, "r²SCAN-D4": 29.3, "LC-ωPBE-D3(BJ)": 45.1, "ωB97M-V in C-PCM": 32.4}, "energy_without_thermal_terms_by_ωB97M-V_kJ_per_mol": -29.8, "centre": "Ge2", "centre's_charge": 1.72, "centre's_neighbours": [{"atoms": "Ge2–O5", "group": "OH(Ge), which leaves", "length_ang": 1.982, "bond_order": 0.42, "charge": -0.78, "hydrogen_bonds_accepted": 0}, {"atoms": "Ge2–O1", "group": "OH", "length_ang": 1.801, "bond_order": 0.73, "charge": -0.88, "hydrogen_bonds_accepted": 0, "angle_from_the_leaving_atom": 85}, {"atoms": "Ge2–O3", "group": "OH", "length_ang": 1.801, "bond_order": 0.72, "charge": -0.88, "hydrogen_bonds_accepted": 0, "angle_from_the_leaving_atom": 85}, {"atoms": "Ge2–O4", "group": "OH", "length_ang": 1.805, "bond_order": 0.7, "charge": -0.85, "hydrogen_bonds_accepted": 1, "angle_from_the_leaving_atom": 89}, {"atoms": "Ge2–O7", "group": "O(O)", "length_ang": 1.909, "bond_order": 0.56, "charge": -0.56, "hydrogen_bonds_accepted": 0, "angle_from_the_leaving_atom": 173}]}, {"point": "saddle 4", "what": "Between the two ends of its descents, Ge2–O5 breaks.", "unstable_mode_per_cm": "90i", "that_mode_mostly_changes": ["Ge2–O5"], "free_energy_at_25_C_kJ_per_mol": {"ωB97M-V": 46.9, "PBE0-D3(BJ)": 50.8, "r²SCAN-D4": 41.5, "LC-ωPBE-D3(BJ)": 54.6, "ωB97M-V in C-PCM": 39.4}, "energy_without_thermal_terms_by_ωB97M-V_kJ_per_mol": -16.6, "centre": "Ge2", "centre's_charge": 1.74, "centre's_neighbours": [{"atoms": "Ge2–O5", "group": "OH(Ge), which leaves", "length_ang": 2.438, "bond_order": 0.17, "charge": -0.81, "hydrogen_bonds_accepted": 0}, {"atoms": "Ge2–O1", "group": "OH", "length_ang": 1.792, "bond_order": 0.73, "charge": -0.84, "hydrogen_bonds_accepted": 1, "angle_from_the_leaving_atom": 78}, {"atoms": "Ge2–O3", "group": "OH", "length_ang": 1.776, "bond_order": 0.79, "charge": -0.86, "hydrogen_bonds_accepted": 0, "angle_from_the_leaving_atom": 83}, {"atoms": "Ge2–O4", "group": "OH", "length_ang": 1.77, "bond_order": 0.78, "charge": -0.87, "hydrogen_bonds_accepted": 0, "angle_from_the_leaving_atom": 81}, {"atoms": "Ge2–O8", "group": "O(O)", "length_ang": 1.836, "bond_order": 0.64, "charge": -0.55, "hydrogen_bonds_accepted": 0, "angle_from_the_leaving_atom": 170}], "other_imaginary_modes_counted_as_real_per_cm": ["9i"]}, {"point": "the products' complex", "molecules": "GeH₄O₅ + GeH₄O + 3 H₂O", "free_energy_at_25_C_kJ_per_mol": {"ωB97M-V": 39.6, "PBE0-D3(BJ)": 34.2, "r²SCAN-D4": 27.4, "LC-ωPBE-D3(BJ)": 45.4, "ωB97M-V in C-PCM": 36.9}, "energy_without_thermal_terms_by_ωB97M-V_kJ_per_mol": -28.5, "centre": "Ge2", "centre's_charge": 1.78, "centre's_neighbours": [{"atoms": "Ge2–O5", "group": "OH(Ge), which leaves", "length_ang": 3.601, "bond_order": 0, "charge": -0.81, "hydrogen_bonds_accepted": 2}, {"atoms": "Ge2–O1", "group": "OH", "length_ang": 1.76, "bond_order": 0.82, "charge": -0.89, "hydrogen_bonds_accepted": 0}, {"atoms": "Ge2–O3", "group": "OH", "length_ang": 1.76, "bond_order": 0.81, "charge": -0.89, "hydrogen_bonds_accepted": 0}, {"atoms": "Ge2–O4", "group": "OH", "length_ang": 1.769, "bond_order": 0.8, "charge": -0.86, "hydrogen_bonds_accepted": 0}, {"atoms": "Ge2–O7", "group": "O(O)", "length_ang": 1.833, "bond_order": 0.64, "charge": -0.51, "hydrogen_bonds_accepted": 1}]}], "barrier": {"at_25_C_kJ_per_mol": {"ωB97M-V": 55.4, "PBE0-D3(BJ)": 53.5, "r²SCAN-D4": 41.5, "LC-ωPBE-D3(BJ)": 58.9, "ωB97M-V in C-PCM": 52.4}, "range_over_the_methods_kJ_per_mol": 17.4, "that_range_as_percent_of_ωB97M-V's_barrier": 31, "by_ωB97M-V_it_runs": "from the separate reactants to saddle 2", "its_parts_by_ωB97M-V_kJ_per_mol": {"energy_in_a_vacuum": -81.8, "the_continuum": 74.3, "zero_point_energy": 2.3, "thermal_enthalpy": -4.8, "minus_T_times_entropy": 65.4}, "the_same_rise_by_the_structures'_B3LYP-D4_kJ_per_mol": 50.5}, "rates": [{"celsius": 25, "barrier_by_ωB97M-V_kJ_per_mol": 55.4, "log10_of_the_rate_per_second_with_1_mol_per_L_of_etchant": {"ωB97M-V": 3.1, "PBE0-D3(BJ)": 3.4, "r²SCAN-D4": 5.5, "LC-ωPBE-D3(BJ)": 2.5, "ωB97M-V in C-PCM": 3.6}, "log10_of_the_dilute_rate_constant_from_the_separate_reactants_by_ωB97M-V_L_per_mol_s": 3.1}, {"celsius": 80, "barrier_by_ωB97M-V_kJ_per_mol": 67.6, "log10_of_the_rate_per_second_with_1_mol_per_L_of_etchant": {"ωB97M-V": 2.9, "PBE0-D3(BJ)": 3.2, "r²SCAN-D4": 5.1, "LC-ωPBE-D3(BJ)": 2.4, "ωB97M-V in C-PCM": 3.3}}], "net_reaction": {"about": "That bond's reaction with the neutral reagent, between separate molecules in the continuum with no explicit water, each at 1 mol/L but for water, which is pure. Against eight measured equilibria, ωB97M-V's net reactions are 28 kJ/mol (109%) too favourable for the four in which HF replaces a borate's OH, and 6 (47%) off on average for the rest.", "smiles": "OO + [OH][Ge]([OH])([OH])[O][GeH3] >> O[O][Ge]([OH])([OH])[OH] + [OH][GeH3]", "free_energy_at_25_C_kJ_per_mol": {"ωB97M-V": 20.0, "PBE0-D3(BJ)": 20.2, "r²SCAN-D4": 16.0, "LC-ωPBE-D3(BJ)": 23.1, "CCSD(T)": 20.0, "ωB97M-V in C-PCM": 20.9}, "energy_without_thermal_terms_by_ωB97M-V_kJ_per_mol": 23.4}, "other_saddles_or_held_points": {"about": "These are the structures' own B3LYP-D4 energies, with no thermal terms, above the reactants' complex. None is on the paths above.", "list": [{"between": ["intermediate 2", "an adduct"], "is_a_saddle": true, "energy_kJ_per_mol": 52.9, "changing_bonds_ang": ["O–H 1.47", "O–H 1.28", "O–H 1.15", "O–H 1.05"]}, {"between": ["the reactants' complex", "intermediate 3"], "is_a_saddle": true, "energy_kJ_per_mol": 59.7, "changing_bonds_ang": ["Ge–O 1.98", "O–H 1.47", "O–H 1.04", "O–H 1.19", "O–H 1.22", "O–H 1.02", "O–H 1.57"]}, {"between": ["the reactants' complex", "intermediate 2"], "is_a_saddle": true, "energy_kJ_per_mol": 63.1, "changing_bonds_ang": ["Ge–O 2.00", "O–H 1.55", "O–H 1.03", "O–H 1.25", "O–H 1.18"]}]}, "starts_in_the_search": 10720, "doubts": ["Some of these results are doubtful; see the notes after them."], "series": ["Ge–OGeH₃, with OH or Cl on the centre, in which what changes is the number of Cl groups on the centre", "Ge(OH)–OGeH₃, with OH or OGeH₃ on the centre, in which what changes is the number of OGeH₃ groups on the centre", "Ge–OGeH₃, with GeH₃ or OH on the centre, in which what changes is the number of OH groups on the centre", "Ge(OH)₃ bound to a bridge or a halogen, in which what changes is the group that leaves", "Ge(OH)₃–OGeH₃ with each etchant"], "structures_ang": {"the separate cluster": ["O 0.751 0.957 1.778", "Ge 0.518 -0.441 0.703", "O 2.046 -0.387 -0.206", "O 0.277 -1.965 1.586", "O -0.917 -0.340 -0.299", "Ge -1.359 0.875 -1.596", "H -0.001 1.093 2.377", "H 2.109 -1.090 -0.872", "H 0.998 -2.139 2.215", "H -2.833 0.562 -1.876", "H -1.140 2.277 -1.008", "H -0.447 0.598 -2.801"], "the reactants' complex": ["O 0.429 1.292 -2.060", "Ge -0.913 0.160 -1.853", "O -2.070 0.675 -3.097", "O -0.481 -1.535 -2.129", "O -1.611 0.260 -0.222", "Ge -2.235 1.743 0.668", "O 1.875 -1.958 -0.804", "O 1.778 -2.592 0.485", "O 1.180 0.754 2.245", "O 2.316 0.615 -0.198", "O -0.396 -1.392 1.531", "H 1.147 1.119 -1.399", "H -2.903 0.178 -3.058", "H 0.341 -1.775 -1.629", "H -3.515 2.183 -0.055", "H -1.131 2.807 0.615", "H -2.493 1.209 2.081", "H 2.147 -1.021 -0.585", "H 0.932 -2.219 0.858", "H 1.785 0.557 2.976", "H 0.605 -0.042 2.161", "H 1.971 0.730 0.729", "H 3.206 0.999 -0.210", "H -1.034 -1.880 2.073", "H -0.925 -0.867 0.876"], "saddle 1": ["O 1.392 -1.859 -0.218", "Ge -0.186 -1.210 -0.752", "O -0.521 -2.171 -2.254", "O -1.653 -1.701 0.153", "O -0.097 0.455 -1.358", "Ge -1.239 1.859 -1.061", "O 0.258 -0.746 2.472", "O 0.100 -0.014 1.240", "O -2.394 -1.097 2.703", "O 2.256 1.462 1.169", "O 2.492 1.347 -1.538", "H 1.657 -2.583 -0.809", "H 0.051 -1.900 -2.990", "H -2.209 -2.277 -0.398", "H -0.470 2.840 -0.167", "H -1.508 2.426 -2.462", "H -2.499 1.299 -0.391", "H -0.697 -0.844 2.740", "H 0.941 0.553 1.221", "H -2.300 -1.298 1.741", "H -2.891 -0.266 2.742", "H 3.005 1.009 1.587", "H 2.465 1.477 0.199", "H 1.558 1.031 -1.590", "H 2.492 2.210 -1.980"], "intermediate 1": ["O 1.472 -1.858 -0.167", "Ge -0.104 -1.178 -0.652", "O -0.335 -2.194 -2.142", "O -1.588 -1.592 0.278", "O -0.081 0.476 -1.297", "Ge -1.448 1.694 -1.308", "O 0.508 -0.718 2.494", "O 0.264 0.018 1.278", "O -2.115 -1.102 2.904", "O 2.428 1.455 1.079", "O 2.391 1.557 -1.638", "H 1.743 -2.535 -0.809", "H -1.065 -1.868 -2.692", "H -2.094 -2.276 -0.191", "H -0.842 2.880 -2.066", "H -2.624 1.042 -2.051", "H -1.791 2.024 0.151", "H -0.427 -0.825 2.823", "H 1.092 0.602 1.212", "H -2.096 -1.269 1.931", "H -2.620 -0.281 3.012", "H 2.329 2.353 1.429", "H 2.525 1.562 0.097", "H 2.980 0.906 -2.049", "H 1.500 1.128 -1.624"], "saddle 2": ["O -1.977 -2.067 -0.459", "Ge -1.213 -0.379 -0.421", "O -1.492 -0.069 1.346", "O -2.355 0.243 -1.669", "O 0.452 -0.839 -0.911", "Ge 0.864 -2.316 -1.908", "O -0.043 2.006 -1.598", "O -0.580 1.565 -0.339", "O 2.639 0.100 0.381", "O -0.087 1.188 3.318", "O 1.191 2.134 1.201", "H -1.536 -2.682 0.147", "H -1.995 -0.809 1.723", "H -2.917 -0.485 -1.976", "H 0.750 -3.556 -1.008", "H 2.315 -2.044 -2.333", "H -0.099 -2.367 -3.102", "H -0.747 2.597 -1.919", "H 0.296 1.863 0.446", "H 3.307 0.312 -0.290", "H 1.862 -0.256 -0.126", "H -0.661 1.828 3.767", "H -0.670 0.723 2.668", "H 0.822 1.876 2.095", "H 1.873 1.432 0.969"], "intermediate 2": ["O 0.451 -0.911 -1.393", "Ge 0.825 -0.919 0.388", "O 0.652 -2.362 1.466", "O 1.458 0.643 1.084", "O -0.934 -0.416 0.793", "Ge -2.209 -1.429 1.614", "O 2.635 -1.570 0.043", "O 3.188 -1.032 -1.185", "O -1.153 0.874 -2.624", "O 0.357 3.053 0.568", "O -1.701 1.680 -0.220", "H 1.298 -0.992 -1.870", "H 1.417 -2.953 1.383", "H 2.428 0.641 1.068", "H -3.477 -0.570 1.475", "H -1.807 -1.619 3.083", "H -2.334 -2.761 0.859", "H -0.569 0.164 -2.245", "H 3.587 -0.189 -0.903", "H -1.875 0.409 -3.073", "H -1.586 1.477 -1.207", "H 0.849 3.492 -0.143", "H 0.853 2.213 0.755", "H -0.963 2.333 0.027", "H -1.389 0.745 0.258"], "saddle 3": ["O 0.446 -0.912 -1.375", "Ge 0.840 -0.906 0.400", "O 0.659 -2.336 1.492", "O 1.474 0.659 1.085", "O -0.922 -0.391 0.817", "Ge -2.221 -1.434 1.570", "O 2.642 -1.565 0.051", "O 3.182 -1.054 -1.195", "O -1.188 0.847 -2.610", "O 0.380 3.077 0.564", "O -1.696 1.684 -0.190", "H 1.287 -1.001 -1.861", "H 1.419 -2.934 1.408", "H 2.444 0.659 1.060", "H -3.485 -0.575 1.410", "H -1.858 -1.656 3.044", "H -2.307 -2.744 0.775", "H -0.596 0.146 -2.227", "H 3.598 -0.213 -0.933", "H -1.916 0.370 -3.036", "H -1.599 1.477 -1.175", "H 0.867 3.503 -0.158", "H 0.870 2.234 0.752", "H -0.961 2.340 0.036", "H -1.359 0.726 0.298"], "intermediate 3": ["O -0.196 -0.738 -2.254", "Ge 0.155 -0.972 -0.503", "O -0.301 -2.423 0.462", "O 0.685 0.470 0.445", "O -1.727 -0.417 -0.221", "Ge -2.737 -0.723 1.312", "O 1.892 -1.615 -0.961", "O 2.539 -2.243 0.177", "O 3.401 0.201 1.097", "O -0.067 2.899 -0.528", "O -2.369 1.796 -1.427", "H 0.578 -0.977 -2.789", "H 0.513 -2.907 0.684", "H 1.651 0.448 0.627", "H -3.809 0.368 1.231", "H -1.778 -0.553 2.492", "H -3.290 -2.140 1.157", "H 4.081 0.649 0.568", "H 2.983 -1.472 0.606", "H 3.644 0.367 2.021", "H -2.327 1.708 -2.392", "H 0.242 2.044 -0.130", "H -0.205 3.495 0.224", "H -1.560 2.313 -1.172", "H -2.001 0.421 -0.724"], "saddle 4": ["O -1.945 -0.680 0.445", "Ge -0.687 -0.728 -0.830", "O -1.117 -1.197 -2.489", "O 0.642 0.438 -0.757", "O -1.917 1.293 -1.417", "Ge -1.109 2.948 -1.508", "O 1.156 -2.688 -0.974", "O -0.019 -2.321 -0.205", "O 2.994 -1.973 0.848", "O 1.666 0.242 1.767", "O -0.685 -0.454 2.917", "H -2.486 0.118 0.313", "H -1.422 -0.433 -3.003", "H 1.061 0.436 0.142", "H -0.557 3.186 -0.101", "H -0.020 2.871 -2.585", "H -2.235 3.923 -1.883", "H 1.888 -2.440 -0.340", "H -2.710 1.226 -1.973", "H 2.603 -1.151 1.231", "H 3.838 -1.696 0.460", "H 0.848 0.003 2.280", "H 2.075 0.988 2.230", "H -0.661 -1.325 3.343", "H -1.203 -0.587 2.090"], "the products' complex": ["O -0.755 -1.821 0.995", "Ge -1.831 -1.426 -0.341", "O -2.885 -0.032 -0.138", "O -2.925 -2.785 -0.638", "O 0.781 0.304 1.434", "Ge 1.686 0.617 2.994", "O -0.870 -1.026 -1.850", "O 0.303 -1.871 -1.953", "O 1.969 0.074 -1.005", "O 0.003 1.608 -2.130", "O -1.168 1.982 0.399", "H -0.159 -1.047 1.218", "H -2.334 0.773 0.080", "H -2.473 -3.645 -0.620", "H 0.572 0.634 4.046", "H 2.394 1.973 2.851", "H 2.681 -0.537 3.196", "H 1.362 0.254 0.635", "H 1.012 -1.264 -1.607", "H -0.429 0.730 -2.222", "H 2.910 0.149 -1.227", "H 1.506 0.796 -1.490", "H -0.069 2.039 -2.995", "H -0.796 2.071 -0.505", "H -0.484 1.449 0.871"]}, "notes_on_the_results": {"doubts": ["For saddle 1: the surface is so flat that the vibrations don't confirm it as a saddle."]}, "run_times": ["search by a learned potential (OrbMol-v2) plus a model of solvation (25 atoms): 655 s on 32 vCPUs (Intel Xeon).", "convergence of saddles, with the descents to their ends, by B3LYP-D4 in C-PCM water, in PySCF, 8 runs (25 atoms): 418 to 1,280 s each on 8 vCPUs (AMD EPYC, Intel Xeon).", "relaxation of the lowest candidates by B3LYP-D4 in C-PCM water, in PySCF, 6 runs (25 atoms): 100 to 700 s each on 8 vCPUs (AMD EPYC, Intel Xeon).", "vibrations by B3LYP-D4 in C-PCM water, in PySCF, 10 runs (12 to 25 atoms): 163 to 1,178 s each on 16 vCPUs (AMD EPYC, Intel Xeon).", "def2-TZVPD single points in PySCF, in four functionals in SMD water, and in ωB97M-V also in C-PCM and a vacuum, 16 runs (4 to 25 atoms): 22 to 1,627 s each on 4 vCPUs (AMD EPYC, Intel Xeon).", "search by a learned potential (OrbMol-v2) plus a model of solvation, 2 runs (12 to 13 atoms): 112 to 121 s each on 16 vCPUs (AMD EPYC).", "relaxation of the lowest candidates by B3LYP-D4 in C-PCM water, in PySCF, 5 runs (4 to 13 atoms): 19 to 258 s each on 4 vCPUs (AMD EPYC).", "vibrations by B3LYP-D4 in C-PCM water, in PySCF, 4 runs (4 to 13 atoms): 13 to 184 s each on 4 vCPUs (AMD EPYC, Intel Xeon).", "search by a learned potential (OrbMol-v2) plus a model of solvation, 3 runs (4 to 10 atoms): 14 to 143 s each on 4 vCPUs (AMD EPYC)."]}